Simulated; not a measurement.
{"material": "Zr4NiP", "space_group": "P4/mcc (124)", "method": "Plane-wave PAW DFT in our DFT code, on a perfect, fully ordered crystal, which may really be disordered, or stable only at another pressure or temperature. The main method, r²SCAN, relaxed it at 0 K within its space group, and searched its primitive cell for a lower electronic or magnetic state. Its Fermi surface is in r²SCAN, PBEsol, LAK (the meta-GGA of Lebeda, Aschebrock and Kümmel), HSE06 and r²SCAN with spin–orbit coupling, all from that structure and any moments, with no further search. Spin–orbit coupling is left out unless it's named. The interpolated bands were cut into sheets at a row of energies, for a thermal mean at 295 K, and Chambers's formula was summed over the electrons' semiclassical orbits on them, without magnetic breakdown. Except in any section on phonons, the scattering isn't calculated. Every state is assumed to have either the same mean free path λ or the same relaxation time, whose size then cancels from the weak-field Hall coefficient. In r²SCAN, PBEsol, LAK, HSE06 and r²SCAN with spin–orbit coupling the sheets are the program's coarser ones, since the run with the usual ones failed. The Hall tensors for assumed scattering in r²SCAN, PBEsol, LAK, HSE06 and r²SCAN with spin–orbit coupling, at 295 K, and any bands' parts of them, come instead from further runs, in which our own code summed the weak-field limit of Chambers's formula over the sheets' triangles, with no orbits. Those sheets were cut at the usual accuracy, though in LAK, HSE06 and r²SCAN with spin–orbit coupling without the program's optional refinement.", "definitions": "The Hall tensor R is that of E = (R B) × J, and is negative for electrons. Its mean is a third of its trace. The Hall density is 1/|eR|, from that mean, and counts the carriers only for a single round pocket. ρλ is the resistivity times an equal path, and its mean is that of the mean conductivity. The Hall mobility is the size of the mean R over the mean resistivity, so in an anisotropic metal it mixes directions. It's left out where the anisotropy is extreme, or puts it above the mobility for every choice of axes. The ballistic conductance is per area of the named plane. x lies along a, y in the plane of a and b, and z at right angles to both.", "tests": "Our tests, as shares of a Hall tensor's largest component (or of 0.5e-10 m³/C, if that is more), for assumed scattering: in the main method, finer meshes and sheets moved about 4,000 metals' tensors at 0 K by a median 0.3%, about one in 100 by over 10%, and the worst by 56%. Our own sum over the triangles stands in for the orbits where the usual sheets failed, where ρλ differs over tenfold between directions, or where the tensors at 0 and 295 K lie very far apart. In PBEsol, VASP with BoltzTraP2 repeated 131 cells of up to 8 atoms within a median 2.5% for equal paths and 5% for equal times, though a tenth were over about 20% off, and the worst 73%. The finer settings moved the mean transverse magnetoresistance at 100 T nm by a median 0.3% of itself and up to 20%, where it's over 0.001%. HSE06's k-mesh is twice as coarse as the others', and neither it nor the phonons' meshes were tested.", "lab_check": "Our Hall coefficients missed their lab check, which was fixed beforehand for equal paths. In 15 nonmagnetic compounds at room temperature, two of them silicides and none an aluminide, the main method's differed from the measured ones by a median 59%, with one sign wrong, and 5 of 14 elements' signs were wrong too. For equal times the compounds' differed by 57%, with no sign wrong. With the phonons' own scattering they differed by 39%, with no sign wrong, in the 14 that gave a value. Most of the measurements are of films or were read off figures, and three doubtful ones were left out. Other studies of three of our worst misses, which we looked for only afterwards, differ from those used by up to tenfold and lie nearer to ours, so these figures may overstate our errors up to twofold.", "doubts": ["Some of these results are doubtful; see the notes after them."], "with_the_phonons'_scattering": "Its phonons weren't calculated, so its stability is unchecked too.", "Hall_coefficient_at_295_K_for_assumed_scattering_1e-10_m3_C": {"r²SCAN": {"equal_mean_free_paths": {"field along a": 4.36, "field along c": -4.73, "mean": 1.33}, "equal_relaxation_times": {"field along a": 2.85, "field along c": -3.51, "mean": 0.731}}, "PBEsol": {"equal_mean_free_paths": {"field along a": 4.24, "field along c": -2.88, "mean": 1.86}, "equal_relaxation_times": {"field along a": 1.8, "field along c": -1.44, "mean": 0.721}}, "LAK": {"equal_mean_free_paths": {"field along a": 4.08, "field along c": -6.76, "mean": 0.467}, "equal_relaxation_times": {"field along a": 3.51, "field along c": -4.88, "mean": 0.713}}, "HSE06": {"equal_mean_free_paths": {"field along a": 3.42, "field along c": -3.72, "mean": 1.04}, "equal_relaxation_times": {"field along a": 1.72, "field along c": -3.29, "mean": 0.05}}, "r²SCAN with spin–orbit coupling": {"equal_mean_free_paths": {"field along a": 4.35, "field along c": -4.86, "mean": 1.28}, "equal_relaxation_times": {"field along a": 2.89, "field along c": -3.64, "mean": 0.713}}}, "its_mean_for_equal_paths": {"sign": "All 5 methods with a value have it positive, though they share that assumption.", "range_across_methods_1e-10_m3_C": 1.39, "as_percent_of_their_mean_size": 120.0}, "from_that_mean": {"r²SCAN": {"sign": "as of holes", "Hall_density_1e22_per_cm3": 4.7, "Hall_density_per_atom": 0.871, "Hall_mobility_for_each_nm_of_path_cm2_V_s": 0.73}, "PBEsol": {"sign": "as of holes", "Hall_density_1e22_per_cm3": 3.35, "Hall_density_per_atom": 0.621, "Hall_mobility_for_each_nm_of_path_cm2_V_s": 1.05}, "HSE06": {"sign": "as of holes", "Hall_density_1e22_per_cm3": 6.02, "Hall_density_per_atom": 1.12, "Hall_mobility_for_each_nm_of_path_cm2_V_s": 0.536}, "r²SCAN with spin–orbit coupling": {"sign": "as of holes", "Hall_density_1e22_per_cm3": 4.88, "Hall_density_per_atom": 0.906, "Hall_mobility_for_each_nm_of_path_cm2_V_s": 0.693}}, "by_band_in_r²SCAN_for_equal_paths": {"about": "The bands near the Fermi level, upwards in energy, but for those with next to no part. Two that a screw axis sticks together on a face of the zone count as one.", "bands": [{"percent_of_the_conductivity": 0.0, "part_of_the_mean_Hall_coefficient_1e-10_m3_C": 0.008}, {"percent_of_the_conductivity": 2.5, "part_of_the_mean_Hall_coefficient_1e-10_m3_C": 1.11}, {"percent_of_the_conductivity": 48.0, "part_of_the_mean_Hall_coefficient_1e-10_m3_C": 7.89}, {"percent_of_the_conductivity": 48.0, "part_of_the_mean_Hall_coefficient_1e-10_m3_C": -7.21}, {"percent_of_the_conductivity": 1.5, "part_of_the_mean_Hall_coefficient_1e-10_m3_C": -0.468}]}, "magnetoresistance": {"about": "The rise of the resistivity in a field, in % and to no finer than 0.001, for equal paths. It depends only on the field times the path. A mean is over fields and currents along x, y and z. These values have no lab check.", "transverse_mean": {"r²SCAN": {"100 T nm": 5.5, "1000 T nm": 120.0}, "PBEsol": {"100 T nm": 5.2, "1000 T nm": 110.0}, "LAK": {"100 T nm": 5.5, "1000 T nm": 120.0}, "HSE06": {"100 T nm": 4.9, "1000 T nm": 110.0}, "r²SCAN with spin–orbit coupling": {"100 T nm": 5.2, "1000 T nm": 110.0}}, "longitudinal_mean": {"r²SCAN": {"100 T nm": 2.1, "1000 T nm": 27.0}, "PBEsol": {"100 T nm": 2.0, "1000 T nm": 24.0}, "LAK": {"100 T nm": 2.2, "1000 T nm": 29.0}, "HSE06": {"100 T nm": 2.1, "1000 T nm": 31.0}, "r²SCAN with spin–orbit coupling": {"100 T nm": 1.9, "1000 T nm": 26.0}}, "in_r²SCAN_at_100_T_nm": {"field along x": {"current along x": 2.5, "current along y": 5.2, "current along z": 7.7}, "field along y": {"current along x": 5.2, "current along y": 2.5, "current along z": 7.7}, "field along z": {"current along x": 3.6, "current along y": 3.6, "current along z": 1.5}}}, "Fermi_surface": {"r²SCAN": {"rho_lambda_1e-16_ohm_m2": {"along a": 20.1, "along c": 15.3, "mean": 18.2}, "mean_speed_1e5_m_s": 2.82, "ballistic_conductance_1e15_S_m2": {"(001)": 0.441, "(100)": 0.372, "(110)": 0.377, "(101)": 0.437, "(111)": 0.427}}, "PBEsol": {"rho_lambda_1e-16_ohm_m2": {"along a": 19.7, "along c": 14.9, "mean": 17.8}, "mean_speed_1e5_m_s": 2.64, "ballistic_conductance_1e15_S_m2": {"(001)": 0.445, "(100)": 0.381, "(110)": 0.383, "(101)": 0.447, "(111)": 0.439}}, "LAK": {"rho_lambda_1e-16_ohm_m2": {"along a": 20.9, "along c": 15.9, "mean": 18.9}, "mean_speed_1e5_m_s": 2.85, "ballistic_conductance_1e15_S_m2": {"(001)": 0.427, "(100)": 0.359, "(110)": 0.367, "(101)": 0.418, "(111)": 0.409}}, "HSE06": {"rho_lambda_1e-16_ohm_m2": {"along a": 22.4, "along c": 15.3, "mean": 19.4}, "mean_speed_1e5_m_s": 3.33, "ballistic_conductance_1e15_S_m2": {"(001)": 0.437, "(100)": 0.341, "(110)": 0.345, "(101)": 0.418, "(111)": 0.401}}, "r²SCAN with spin–orbit coupling": {"rho_lambda_1e-16_ohm_m2": {"along a": 20.3, "along c": 15.6, "mean": 18.4}, "mean_speed_1e5_m_s": 2.77, "ballistic_conductance_1e15_S_m2": {"(001)": 0.433, "(100)": 0.367, "(110)": 0.373, "(101)": 0.43, "(111)": 0.421}}}, "at_0_K": {"Hall_coefficient_1e-10_m3_C": {"r²SCAN": {"equal_mean_free_paths": {"field along a": 6.59, "field along c": -4.44, "mean": 2.92}, "equal_relaxation_times": {"field along a": 3.4, "field along c": -4.39, "mean": 0.799}}}, "largest_change_of_a_component_with_finer_meshes_and_sheets_in_r²SCAN": {"equal_mean_free_paths": {"1e-10_m3_C": 0.024, "percent_of_the_largest_component": 0.4}, "equal_relaxation_times": {"1e-10_m3_C": 0.13, "percent_of_the_largest_component": 3.0}}}, "copper_calculated_likewise": {"Hall_coefficient_at_295_K_1e-10_m3_C": {"with_the_phonons'_scattering": {"r²SCAN": -0.399, "PBEsol": -0.389, "RPBE": -0.477}, "equal_mean_free_paths": {"r²SCAN": -0.357, "PBEsol": -0.358, "LAK": -0.35, "HSE06": -0.375}, "equal_relaxation_times": {"r²SCAN": -0.452, "PBEsol": -0.453, "LAK": -0.444, "HSE06": -0.472}}, "transverse_magnetoresistance_at_100_T_nm_percent": {"r²SCAN": 0.027, "PBEsol": 0.027, "LAK": 0.027, "HSE06": 0.028}}, "structure_in_r²SCAN": {"conventional_cell": {"lengths_A": [6.4526, 6.4526, 5.346], "angles_deg": [90.0, 90.0, 90.0]}, "primitive_vectors_A": [[6.4526, 0.0, 0.0], [0.0, 6.4526, 0.0], [0.0, 0.0, 5.346]], "fractional_sites": [["Zr", 0.1588, 0.3382, 0.0], ["Zr", 0.8412, 0.6618, 0.0], ["Zr", 0.6618, 0.1588, 0.0], ["Zr", 0.3382, 0.8412, 0.0], ["Zr", 0.8412, 0.3382, 0.5], ["Zr", 0.1588, 0.6618, 0.5], ["Zr", 0.3382, 0.1588, 0.5], ["Zr", 0.6618, 0.8412, 0.5], ["Ni", 0.0, 0.0, 0.25], ["Ni", 0.0, 0.0, 0.75], ["P", 0.5, 0.5, 0.25], ["P", 0.5, 0.5, 0.75]]}, "notes_on_the_results": {"doubts": ["In HSE06 the program warned of a possible lower state, with a gap or unpaired spins, though true metals can get that warning too. None was searched for.", "In r²SCAN its bands' parts of the mean Hall coefficient for equal paths nearly cancel, so unequal scattering could change even its sign."]}, "run_times": ["r²SCAN relaxation of the crystal, with a search for lower electronic states, in our DFT code (12 atoms): 109 s on 32 vCPUs (AMD EPYC).", "r²SCAN Fermi sheets at 295 K, with their orbits in a magnetic field, in our DFT code, in which at least one calculation stopped for want of memory: 77 s on 16 vCPUs (Intel Xeon).", "r²SCAN Fermi sheets at 295 K, with their orbits in a magnetic field, in our DFT code (12 atoms): 432 s on 16 vCPUs (Intel Xeon).", "r²SCAN Fermi sheets at 0 K, with their orbits in a magnetic field, in our DFT code, 2 runs (12 atoms): 77 to 152 s each on 16 vCPUs (AMD EPYC 9755).", "PBEsol Fermi sheets at 295 K, with their orbits in a magnetic field, in our DFT code, in which at least one calculation stopped for want of memory: 73 s on 16 vCPUs (Intel Xeon).", "PBEsol Fermi sheets at 295 K, with their orbits in a magnetic field, in our DFT code (12 atoms): 202 s on 16 vCPUs (Intel Xeon).", "LAK Fermi sheets at 295 K, with their orbits in a magnetic field, in our DFT code, in which at least one calculation stopped for want of memory: 75 s on 16 vCPUs (Intel Xeon).", "LAK Fermi sheets at 295 K, with their orbits in a magnetic field, in our DFT code (12 atoms): 171 s on 16 vCPUs (AMD EPYC).", "HSE06 Fermi sheets at 295 K, with their orbits in a magnetic field, in our DFT code, in which at least one calculation stopped for want of memory: 116 s on 16 vCPUs (Intel Xeon).", "HSE06 Fermi sheets at 295 K, with their orbits in a magnetic field, in our DFT code (12 atoms): 259 s on 16 vCPUs (Intel Xeon).", "r²SCAN with spin–orbit coupling Fermi sheets at 295 K, with their orbits in a magnetic field, in our DFT code, in which at least one calculation stopped for want of memory: 295 s on 16 vCPUs (Intel Xeon).", "r²SCAN with spin–orbit coupling Fermi sheets at 295 K, with their orbits in a magnetic field, in our DFT code (12 atoms): 414 s on 16 vCPUs (AMD EPYC 9755).", "r²SCAN Fermi sheets at 295 K, for the sum over their triangles, in our DFT code, in which at least one calculation stopped for want of memory: 328 s on 16 vCPUs (Intel Xeon).", "r²SCAN Fermi sheets at 295 K, for the sum over their triangles, in our DFT code (12 atoms): 634 s on 32 vCPUs (Intel Xeon).", "PBEsol Fermi sheets at 295 K, for the sum over their triangles, in our DFT code, in which at least one calculation stopped for want of memory, 2 runs: 57 to 105 s each on 16 vCPUs (AMD EPYC, Intel Xeon).", "PBEsol Fermi sheets at 295 K, for the sum over their triangles, in our DFT code, 2 runs (12 atoms): 155 to 255 s each on 32 vCPUs (AMD EPYC, Intel Xeon).", "LAK Fermi sheets at 295 K, for the sum over their triangles, in our DFT code, in which at least one calculation stopped for want of memory: 45 s on 16 vCPUs (AMD EPYC).", "LAK Fermi sheets at 295 K, for the sum over their triangles, in our DFT code, in which at least one calculation stopped for want of memory: 107 s on 32 vCPUs (AMD EPYC).", "LAK Fermi sheets at 295 K, for the sum over their triangles, in our DFT code (12 atoms): 533 s on 32 vCPUs (AMD EPYC).", "HSE06 Fermi sheets at 295 K, for the sum over their triangles, in our DFT code, in which at least one calculation stopped for want of memory: 145 s on 16 vCPUs (Intel Xeon).", "HSE06 Fermi sheets at 295 K, for the sum over their triangles, in our DFT code (12 atoms): 285 s on 32 vCPUs (Intel Xeon).", "r²SCAN with spin–orbit coupling Fermi sheets at 295 K, for the sum over their triangles, in our DFT code, in which at least one calculation stopped for want of memory: 178 s on 16 vCPUs (AMD EPYC).", "r²SCAN with spin–orbit coupling Fermi sheets at 295 K, for the sum over their triangles, in our DFT code, in which at least one calculation stopped for want of memory: 104 s on 32 vCPUs (AMD EPYC).", "r²SCAN with spin–orbit coupling Fermi sheets at 295 K, for the sum over their triangles, in our DFT code (12 atoms): 697 s on 32 vCPUs (Intel Xeon)."]}